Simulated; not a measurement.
{"formula": "La2PtP", "space_group": "R-3m", "property": "Bader charges", "method": {"name": "r²SCAN+rVV10, with Bader's analysis of the density", "program": "our DFT code", "known_error": "In our tests on over 100 crystals, our DFT code's and VASP's mean charges of an element differed by 0.01 e in the median, and by about 0.3 e at most, in perchlorates, where our DFT code's match a calculation with all the electrons."}, "notes": ["A Bader charge is not an oxidation state: in a salt it's usually smaller, and in an alloy it also counts how the atoms share the space.", "Our own script averages the atoms' charges, and gives any maximum of the density on a bond between two like atoms of a non-metal or metalloid to those atoms.", "Electrons between the atoms, as in an electride, count as an atom's unless the density has a maximum there.", "The values leave out spin–orbit coupling."], "structure": {"cell": {"a": 4.188, "c": 21.415}, "sites": [["La", "6c", 0, 0, 0.2494], ["Pt", "3a", 0, 0, 0], ["P", "3b", 0, 0, 0.5]], "relaxed_in": "r²SCAN+rVV10", "starting_structure": "a calculated one from the Alexandria database"}, "values": {"mean_charges_e": {"La": 1.61, "Pt": -1.52, "P": -1.7}, "mean_basin_volumes_Å3": {"La": 22.1, "Pt": 32.8, "P": 31.5}}, "ground_state": {"method": "r²SCAN+rVV10", "program": "our DFT code", "energy_above_hull_meV_per_atom": 122, "magnetic_order": "none"}, "run_times": {"this_property": ["Our DFT code, r²SCAN+rVV10 single point with Bader charges (4 atoms, 2,048 k-points): 21 s on 4 vCPUs (AMD EPYC)."]}}